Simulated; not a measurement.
{"formula": "C15H12BF4N3O", "space_group": "P-1", "property": "band gap", "method": {"name": "HSE06, without phonons or spin–orbit coupling, but for the values that name the coupling", "program": "dft", "known_error": ""}, "notes": ["HSE06's band edges were sought on its k-mesh, at points where the ground state's bands lie at or near their edges, and where its own levels pointed to a narrower gap. So a place that symmetry doesn't fix is usually taken from those bands, and is only rough.", "Coordinates of k are in the reciprocal axes of the conventional cell."], "structure": {"cell": {"a": 8.151, "b": 8.35, "c": 10.382, "alpha": 87.06, "beta": 70.27, "gamma": 80}, "sites": [["C", "2i", 0.0013, 0.2207, 0.1887], ["C", "2i", 0.0332, 0.6334, 0.6071], ["C", "2i", 0.0327, 0.2249, 0.3127], ["C", "2i", 0.0904, 0.6435, 0.8547], ["C", "2i", 0.1262, 0.4987, 0.6504], ["C", "2i", 0.1377, 0.0843, 0.356], ["C", "2i", 0.1539, 0.5028, 0.7754], ["C", "2i", 0.1769, 0.9308, 0.2908], ["C", "2i", 0.2669, 0.611, 0.1532], ["C", "2i", 0.28, 0.8024, 0.328], ["C", "2i", 0.3122, 0.4556, 0.098], ["C", "2i", 0.32, 0.6437, 0.2618], ["C", "2i", 0.3467, 0.8269, 0.437], ["C", "2i", 0.4087, 0.3322, 0.1509], ["C", "2i", 0.4589, 0.3682, 0.2588], ["H", "2i", 0.0105, 0.6312, 0.5104], ["H", "2i", 0.0503, 0.1144, 0.123], ["H", "2i", 0.1084, 0.6499, 0.9527], ["H", "2i", 0.1211, 0.9162, 0.2122], ["H", "2i", 0.1777, 0.3892, 0.5878], ["H", "2i", 0.193, 0.7075, 0.1118], ["H", "2i", 0.2231, 0.3958, 0.8099], ["H", "2i", 0.2732, 0.4281, 0.0129], ["H", "2i", 0.325, 0.9989, 0.5786], ["H", "2i", 0.4464, 0.2106, 0.1081], ["H", "2i", 0.4533, 0.5521, 0.3886], ["H", "2i", 0.4667, 0.7188, 0.6926], ["B", "2i", 0.276, 0.0599, 0.8583], ["O", "2i", 0.4452, 0.7243, 0.4806], ["N", "2i", 0.1931, 0.1059, 0.4587], ["N", "2i", 0.289, 0.9792, 0.4959], ["N", "2i", 0.414, 0.52, 0.3098], ["F", "2i", 0.1146, 0.1319, 0.8449], ["F", "2i", 0.2521, 0.9374, 0.9562], ["F", "2i", 0.357, 0.1773, 0.8939], ["F", "2i", 0.3888, 0.9905, 0.7298]], "relaxed_in": "r²SCAN+rVV10", "starting_structure": "a measured one from the Crystallography Open Database"}, "values": {"band_gap_eV": 2.74, "gap_type": "indirect", "valence_top_at": "Γ", "conduction_bottom_at": "zone-boundary point k = (0.5, 0, 0.5)", "least_direct_gap_eV": 2.79, "least_direct_gap_at": "near k = (0.4, 0.2, 0.25)", "band_gap_with_spin_orbit_eV": 2.74}, "ground_state": {"method": "r²SCAN+rVV10", "program": "dft", "energy_above_hull_meV_per_atom": 229, "band_gap_eV": 2.07, "magnetic_order": "none"}, "notes_on_the_results": {"notes": ["Spin–orbit coupling doesn't change the gap in r²SCAN on this structure, and so is taken not to change HSE06's."]}, "run_times": {"this_property": ["HSE06 single point with band energies (72 atoms, 18 k-points, bands at 7 k-points): 91 s on 32 vCPUs (Intel Xeon).", "r²SCAN single point, 2 runs (72 atoms): 14 s (18 k-points) and 48 s (72 k-points) on 16 vCPUs (Intel Xeon).", "r²SCAN single point with band energies, 2 runs (72 atoms, 18 k-points): 37 s (bands at 45 k-points) and 59 s (bands at 97 k-points) on 16 vCPUs (Intel Xeon).", "r²SCAN+SOC single point with band energies (72 atoms, 18 k-points, with a search for the band edges over many further k-points): 16 s on 16 vCPUs (AMD EPYC).", "Together these used 95 vCPU-minutes.", "Of these, the runs added for a study of the band edges with spin–orbit coupling (methods run: r²SCAN, r²SCAN+SOC) used 46 vCPU-minutes.", "A calculation may also rest on runs that weren't added for it."]}}